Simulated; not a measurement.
{"formula": "Cs2RbAgCl4", "space_group": "Cmcm", "property": "relaxed structure and formation energy", "method": {"name": "r²SCAN+rVV10", "program": "dft"}, "notes": ["A learned potential took the relaxation's first steps, and DFT finished it. No distortion of lower symmetry was looked for, except any that an order of spins or orbitals brings, so the crystal may be unstable against one.", "The hull is built from a list of measured and predicted phases of these elements, in the same method. Most of those were relaxed by a learned potential and then loosely by DFT, which in a few left the potential's cell as it was.", "In our tests the cohesive energies of 22 transition metals missed by 0.4 eV per atom on average, and a compound carries its elements' errors in proportion.", "A label such as Cl1 counts that element's sites, in the structure's order.", "The formation energy is relative to bcc Cs, bcc Rb, fcc Ag and Cl₂ molecules.", "Our list of phases has no other structure of this formula, so none was compared.", "r²SCAN+rVV10 puts Cu's and Ag's filled d levels too high, so such a compound's gap is typically 1 to 2 eV too narrow, and can close."], "structure": {"cell": {"a": 4.551, "b": 14.707, "c": 16.972}, "sites": [["Cs", "8f", 0, 0.3545, 0.0563], ["Rb", "4c", 0, 0.0984, 0.25], ["Ag", "4c", 0, 0.828, 0.25], ["Cl", "4a", 0, 0, 0], ["Cl", "4c", 0, 0.4211, 0.25], ["Cl", "8f", 0, 0.2932, 0.6398]], "relaxed_in": "r²SCAN+rVV10", "before_relaxation": {"source": "a calculated one from the Alexandria database", "space_group": "Cmcm", "cell": {"a": 4.656, "b": 15.462, "c": 17.287}, "sites": [["Cs", "8f", 0, 0.3623, 0.0534], ["Rb", "4c", 0, 0.1078, 0.25], ["Ag", "4c", 0, 0.8321, 0.25], ["Cl", "4a", 0, 0, 0], ["Cl", "4c", 0, 0.4228, 0.25], ["Cl", "8f", 0, 0.2825, 0.6404]]}}, "values": {"formation_energy_eV_per_atom": -1.84, "energy_above_hull_meV_per_atom": 75, "cohesive_energy_eV_per_atom": 3.19, "band_gap_eV": 3.55, "gap_is_direct": true, "least_direct_gap_eV": 3.55, "density_g_per_cm3": 3.51, "volume_Å3_per_atom": 35.5, "magnetic_order": "none", "dimensions_of_bonding": 3, "is_polar": false, "nearest_neighbours_Å": {"Ag–Cl": 2.58, "Cs–Cl": 3.27, "Rb–Cl": 3.35}, "neighbours": {"Cs": "6 Cl (2 at 3.27, 1 at 3.43 and 3 at 3.45 Å) [CsCl₆ octahedron, angles 78 to 103°]", "Rb": "6 Cl (4 at 3.35 and 2 at 3.46 Å) [distorted RbCl₆ trigonal prism]", "Ag": "4 Cl (2 at 2.58 and 2 at 2.66 Å) [AgCl₄ tetrahedron, angles 93 to 118°]", "Cl1": "4 Cs at 3.27 Å", "Cl2": "2 Ag at 2.66 Å (118° apart), 2 Cs at 3.43 Å and 2 Rb at 3.46 Å", "Cl3": "1 Ag at 2.58 Å, 2 Rb at 3.35 Å and 3 Cs at 3.45 Å"}, "shortest_distances_of_other_pairs_Å": {"Rb–Ag": 3.98}, "lowest_mixture_of_other_formulas": [{"formula": "CsCl", "space_group": "Pm-3m", "share_of_atoms": 0.375, "formation_energy_eV_per_atom": -2.341, "structure_is_from": "the Materials Project"}, {"formula": "Rb2AgCl3", "space_group": "Pnma", "share_of_atoms": 0.375, "formation_energy_eV_per_atom": -1.755, "structure_is_from": "the Materials Project"}, {"formula": "CsAgCl2", "space_group": "Cmcm", "share_of_atoms": 0.25, "formation_energy_eV_per_atom": -1.518, "structure_is_from": "the Materials Project"}], "energy_above_that_mixture_meV_per_atom": 75}, "notes_on_the_results": {"notes": ["Through its 4 Cl, Ag shares corners with 2 Ag (Ag–Cl–Ag 118°). That count leaves out Cs and Rb.", "No moments survive from a start with parallel spins.", "The band gap is direct, at Γ. The valence bands are as high at the zone-boundary point k = (0, 1, 0), to within 0.01 eV. Here k is in the reciprocal axes of the conventional cell."], "on_the_method": {"known_error": "On compounds with a large volume per atom in our tests, it missed measured formation enthalpies by 0.06 eV per atom and volumes by 1.7% on average. Its competing phases and elements may have used any of our builds. Put on one zero, their energies agreed within 0.13 meV per atom in nine of ten, but about one magnetic run in fifty ended in another state."}}, "run_times": {"relaxation_and_ground_state": ["The learned potential PET-MAD, first guess at the structure, which DFT may not use (16 atoms): 12 s on 4 vCPUs (Intel Xeon).", "r²SCAN+rVV10 single point (16 atoms, 20 k-points, spin-polarised): 43 s on 4 vCPUs (Intel Xeon).", "r²SCAN+rVV10 relaxation, 2 runs (16 atoms): 12 s (80 k-points, 2 steps) and 27 s (20 k-points, 7 steps) on 16 vCPUs (Intel Xeon).", "r²SCAN+rVV10 single point with band energies (16 atoms, 20 k-points, bands at 28 k-points): 15 s on 16 vCPUs (Intel Xeon).", "r²SCAN+rVV10 single point with band energies (16 atoms, 20 k-points, bands at 8 k-points): 42 s on 4 vCPUs (Intel Xeon).", "Together these used 21 vCPU-minutes."]}}